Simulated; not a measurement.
{"formula": "TlRu(SO4)2", "space_group": "R-3", "property": "refractive index and optical absorption", "method": {"name": "r²SCAN by independent particles, moved to HSE06's gap, without excitons, local fields, phonons or spin–orbit coupling", "program": "dft", "known_error": "We have no test on magnets, and in our tests on 54 other crystals with direct gaps over 1.2 eV, it missed the refractive index measured below the gap by 3% on average."}, "notes": ["Spin–orbit coupling, which is left out, may change the gap and this spectrum.", "The onsets share the error of HSE06's gap. In our one test on a magnet of a 4d or 5d metal HSE06's gap was about 2 eV wider than the measured one, and in 44 magnetic insulators of 3d metals it missed by 0.7 eV on average.", "The remaining notes are on the crystal's structure and ground state.", "The magnetic orders were compared without spin–orbit coupling, which is strong on Ru, and can change which is lowest.", "r²SCAN can choose the wrong magnetic order, or give one to a crystal that really has none."], "caution": "Some of these results are doubtful; see the notes after them.", "structure": {"cell": {"a": 4.783, "c": 25.207}, "sites": [["Tl", "3a", 0, 0, 0], ["Ru", "3b", 0, 0, 0.5], ["S", "6c", 0, 0, 0.2345], ["O", "6c", 0, 0, 0.2922], ["O", "18f", 0.0162, 0.3027, 0.215]], "relaxed_in": "r²SCAN", "starting_structure": "a calculated one, made by putting other elements into a structure from the Materials Project or the Crystallography Open Database and relaxing it with the learned potential PET-OMat"}, "values": {"refractive_index_at_long_wavelengths": 1.85, "electronic_permittivity": 3.41, "refractive_index_at_589_nm": 1.89, "refractive_index_at_589_nm_by_polarisation": {"across c": 1.9, "along c": 1.87}, "birefringence_at_long_wavelengths": 0.021, "birefringence_at_589_nm": 0.034, "abbe_number": null, "onset_of_direct_absorption_at_1_per_μm_eV": 2.74, "onset_above_band_gap_eV": 0.06, "onset_of_direct_absorption_at_10_per_μm_eV": 4.25, "direct_absorption_at_589_nm_per_μm": 0, "efficiency_of_an_ideal_solar_cell_0.5_μm_thick_by_direct_absorption_percent": 3.7}, "ground_state": {"method": "r²SCAN", "program": "dft", "energy_above_hull_meV_per_atom": 0, "magnetic_order": "antiferromagnetic", "kind_of_order_is_decided_in_this_method": false}, "notes_on_the_results": {"notes": ["Every transition is moved up by 1.69 eV, which makes the least direct gap 2.73 eV, as in HSE06. The band gap in HSE06 is 2.68 eV, and without phonons nothing is absorbed between the two.", "The transition across r²SCAN's least direct gap is forbidden or nearly so: its Kane energy 2|p|²/m is under 0.01 eV. No transition at that point up to 3.0 eV higher has a mean Kane energy of 1 eV.", "Some polarisation reaches 1 per μm at 2.73 eV, but from 3.70 to 4.14 eV none does, and only at 4.41 eV do they all. By axis, it is first reached at 2.73 eV across c and 4.40 eV along c. In between, the strongest absorption falls back to 0.00 per μm, at 3.85 eV.", "Up to 10 eV, the mean ε₂, smoothed by 0.1 eV, has 5 peaks, of which the lowest in energy and the most prominent are 0.18 at 3.2 eV, 1.9 at 5.1 eV, 2.7 at 6.9 eV and 5.4 at 8.6 eV.", "The mean index rises by 0.0412 from 656 to 486 nm, for an Abbe number of 21.6, which doesn't count, since the crystal absorbs at or near those wavelengths.", "Sunlight (AM1.5G) offers 4.2 mA/cm² above the band gap of 2.68 eV, of which a film 500 nm thick on a mirror, with no reflection at its front, absorbs 1.7. With only the radiative loss of a perfect absorber with that gap, a film's efficiency would be 3.7%. That is as uncertain as the absorption near the edge.", "The shift exceeds the gap that it corrects, so the strength of the absorption near the edge is uncertain. Where that absorption is strong, the index is uncertain too, even at long wavelengths. In a magnet one shift for all transitions is crude, and those within an ion's own shell, which colour many such crystals, are missing. With Tl, spin–orbit coupling could lower the edge by anything from almost nothing to about 1.2 eV, and no value from this spectrum is corrected for that. If p, d or f levels of Tl form a band edge, spin–orbit coupling mixes them, which can brighten a weak or forbidden transition, though not one that parity forbids, and can shrink the spread between polarisations.", "The order of its spins splits polarisations that the given structure makes alike, so the spread of the onsets is unsure, and the birefringence may owe something to that order.", "A weaker band lies below the main absorption, and the onset at 1 per μm may be either's.", "The remaining notes are on the crystal's structure and ground state.", "The magnetic order is undecided, since the lowest states are too close to rank with confidence.", "The gap depends on the order: in r²SCAN and on the same k-points, another state, with a net moment of 1.0 μB per formula unit, has a gap that is 0.11 eV narrower.", "Without a U, the gap in r²SCAN of a compound with moments on an open d shell can be several times too narrow."]}, "run_times": {"this_property": ["HSE06 single point with band energies (24 atoms, 30 k-points, bands at 7 k-points, spin-polarised): 66 s on 16 vCPUs (AMD EPYC).", "r²SCAN single point with independent-particle optics (24 atoms, 128 k-points, 171 bands, k·p interpolation between the k-points, spin-polarised): 2.1 min on 16 vCPUs (Intel Xeon).", "r²SCAN single point with independent-particle optics (24 atoms, 128 k-points, 1 k-point for the optics, 41 empty bands, spin-polarised): 60 s on 16 vCPUs (Intel Xeon).", "Together these used 68 vCPU-minutes."]}}